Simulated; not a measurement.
{"formula": "TiRh3", "space_group": "Pm-3m", "property": "relaxed structure and ground state", "method": {"name": "r²SCAN+rVV10", "program": "dft", "in_general": "The crystal is relaxed with density functional theory in a plane-wave PAW code, using r²SCAN+rVV10, with spin. That is r²SCAN, a meta-GGA functional, with the nonlocal rVV10 term for dispersion forces. DFT starts from a learned potential's guess (PET-MAD or PET-OMat) where that lies near the starting structure, and from the starting structure too where the guess goes far. A few collinear magnetic orders are tried wherever a moment survives, and the relaxation keeps the starting symmetry unless such an order lowers it. All this is at 0 K, for perfectly ordered crystals, without zero-point energy, spin–orbit coupling or a Hubbard U."}, "values": {"volume_Å3_per_atom": 13.81, "density_g_per_cm3": 10.72, "formation_energy_eV_per_atom": -0.67, "cohesive_energy_eV_per_atom": 6.27, "band_gap_eV": 0.0, "magnetic_order": "none"}, "structure": {"cell": {"a": 3.809}, "sites": [["Ti", "1a", 0, 0, 0], ["Rh", "3c", 0, 0.5, 0.5]], "relaxed_in": "r²SCAN+rVV10", "starting_structure": "a measured one from the Crystallography Open Database", "before_relaxation": {"space_group": "Pm-3m", "cell": {"a": 3.822}, "sites": [["Ti", "1a", 0, 0, 0], ["Rh", "3c", 0, 0.5, 0.5]]}}, "measured": ["Measured at an unlisted temperature: a = 3.822 Å (Transactions of the American Institute of Mining, Metallurgical and Petroleum Engineers 215, 976, 1959; COD 1537861). The relaxed volume is 1.0% smaller."], "notes_on_the_results": {"notes": ["Relaxed TiRh₃: space group Pm-3m, 4 atoms in the primitive cell, 13.81 Å³ per atom, 10.72 g/cm³", "Neighbours: Ti has 12 Rh at 2.69 Å [cuboctahedron]. Rh has 4 Ti at 2.69 Å and 8 Rh at 2.69 Å [cuboctahedron]. The shortest Ti–Ti distance is 3.81 Å.", "Formation energy: −0.670 eV per atom, from ω-Ti (space group P6/mmm, lower in r²SCAN+rVV10 than its usual form) and fcc Rh (space group Fm-3m).", "Magnetism: no moments. No lower state came from starting with parallel or opposed spins.", "Band gap (r²SCAN+rVV10): none, so it is a metal. The density of states at the Fermi level, averaged over about 0.1 eV, is 0.81 per eV per atom."]}, "run_times": {"this_calculation": ["r²SCAN+rVV10 single point, 11 runs: from 4 s (4 atoms, 256 k-points, spin-polarised) to 26 s (8 atoms, 432 k-points, spin-polarised, light settings) on 4 vCPUs (Intel Xeon), summing to 1.8 min.", "r²SCAN+rVV10 single point (8 atoms, 432 k-points, spin-polarised, light settings): 10 s on 16 vCPUs (AMD EPYC).", "r²SCAN+rVV10 relaxation (4 atoms, 686 k-points, 5 steps): 5 s on 4 vCPUs (Intel Xeon).", "r²SCAN+rVV10 relaxation (4 atoms, 4,000 k-points, 4 steps): 4 s on 16 vCPUs (AMD EPYC).", "r²SCAN+rVV10 single point with band energies (4 atoms, 864 k-points, bands at 140 k-points): 7 s on 4 vCPUs (Intel Xeon).", "Together these used 12 vCPU-minutes."]}}